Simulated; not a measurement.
{"formula": "Ca2Rh2In3Sn", "space_group": "Cm", "property": "electric field gradients and quadrupole couplings", "method": {"name": "r²SCAN", "program": "dft", "known_error": "In our tests on 74 crystals, 83 quadrupole couplings of various elements lay typically 10% from the measured ones, and within 25% four times in five, though small ones can be far off."}, "notes": ["The gradients are for atoms at rest. Vzz is the tensor's principal value of largest size. A coupling is the size of eQVzz/h, for the isotope's tabulated quadrupole moment Q (Stone, IAEA, INDC(NDS)-0833, 2021). A site's number counts its element's sites in the structure's order.", "Spin–orbit coupling is left out, which can move the gradients at and beside In and Sn. In our tests it moved some heavy elements' by next to nothing, and Bi's in Bi₂Se₃ by over half."], "caution": "Some of these results are doubtful; see the notes after them.", "structure": {"cell": {"a": 10.519, "b": 4.392, "c": 7.697, "beta": 90.32}, "sites": [["Ca", "2a", 0, 0, 0], ["Ca", "2a", 0.1293, 0, 0.5017], ["Rh", "2a", 0.2767, 0, 0.992], ["Rh", "2a", 0.8491, 0, 0.5044], ["In", "2a", 0.415, 0, 0.2988], ["In", "2a", 0.4202, 0, 0.6946], ["In", "2a", 0.7129, 0, 0.1995], ["Sn", "2a", 0.7135, 0, 0.8026]], "relaxed_in": "r²SCAN", "starting_structure": "a calculated one from the Open Quantum Materials Database"}, "values": {"sites": {"Ca1": {"Vzz_1e21_V_per_m2": 2.89, "asymmetry": 0.98, "isotope": "43Ca", "quadrupole_coupling_size_MHz": 2.85, "highest_NQR_line_MHz": 0.548}, "Ca2": {"Vzz_1e21_V_per_m2": -2.84, "asymmetry": 0.96, "isotope": "43Ca", "quadrupole_coupling_size_MHz": 2.8, "highest_NQR_line_MHz": 0.54}, "Rh1": {"Vzz_1e21_V_per_m2": 4.46, "asymmetry": 0.74}, "Rh2": {"Vzz_1e21_V_per_m2": 3.29, "asymmetry": 0.63}, "In1": {"Vzz_1e21_V_per_m2": 9.69, "asymmetry": 0.36, "Vzz_axis": "at 63° to its shortest bond (to Rh)", "isotope": "115In", "quadrupole_coupling_size_MHz": 181, "highest_NQR_line_MHz": 29.8}, "In2": {"Vzz_1e21_V_per_m2": 10.2, "asymmetry": 0.15, "Vzz_axis": "along a", "isotope": "115In", "quadrupole_coupling_size_MHz": 191, "highest_NQR_line_MHz": 31.8}, "In3": {"Vzz_1e21_V_per_m2": 8.78, "asymmetry": 0.01, "Vzz_axis": "at 63° to its shortest bond (to Rh)", "isotope": "115In", "quadrupole_coupling_size_MHz": 164, "highest_NQR_line_MHz": 27.3}, "Sn": {"Vzz_1e21_V_per_m2": 13.2, "asymmetry": 0.23}}}, "ground_state": {"method": "r²SCAN", "program": "dft", "energy_above_hull_meV_per_atom": 0, "magnetic_order": "none"}, "notes_on_the_results": {"notes": ["By Löwdin's projections, In1's p orbital along the axis of Vzz holds 0.71 electrons, and the two across it 0.77 each on average; In2's p orbital along the axis of Vzz holds 0.68 electrons, and the two across it 0.76 each on average; In3's p orbital along the axis of Vzz holds 0.71 electrons, and the two across it 0.76 each on average. These counts move charge from anions to cations, so they compare only between sites with like neighbours, and to about 0.03 electron. In our tests an imbalance of under 0.2 electron followed the gradient poorly.", "At Ca1, Ca2, Rh1, Rh2 and Sn, a coarser mesh of k-points may change the gradient by up to a quarter, or by 0.04 × 10²¹ V/m² where it is small.", "Where the asymmetry is near 1, Vzz's sign and axis say little."]}, "run_times": {"this_property": ["r²SCAN single point with electric field gradients, 2 runs (8 atoms): 29 s (1,080 k-points) and 59 s (2,240 k-points) on 16 vCPUs (AMD EPYC).", "r²SCAN single point (8 atoms, 540 k-points): 24 s on 16 vCPUs (AMD EPYC).", "Together these used 30 vCPU-minutes."]}}